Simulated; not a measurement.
{"formula": "Cr2Ru2N", "space_group": "R-3m", "property": "magnetic moments under pressure", "method": {"name": "r²SCAN, from cells of slightly less and more volume with the shape and atoms relaxed, at 0 K", "program": "dft", "known_error": "In our tests of r²SCAN on three strongly magnetic metals, the net moment's fall with pressure was within 12% of the measured one in two of them, but three times too small in YFe₂, and in 29 crystals whose d ln m/d ln V was 1 or more, another meta-GGA found no magnetic order in half, and typically differed by a factor of two in the rest."}, "notes": ["r²SCAN can give V, Cr or Mn moments that are too large, or that the real metal lacks, and may then make it far too soft. In one test, on ten metals in which a third or more of the atoms were of those elements and had at least 1 μB, three bulk moduli were 24 to 43% below the measured ones, and the rest within 18%.", "The remaining notes are on the crystal's structure and ground state.", "r²SCAN can give a metal moments that are too large, or that the real one lacks, and can choose the wrong order.", "r²SCAN puts the magnetic metals Cr, Fe and Co too low in energy beside many of their compounds, so this crystal's energy above the hull may be too high."], "caution": "The crystal's structure or ground state is in some doubt; see the notes after the results.", "structure": {"cell": {"a": 2.713, "c": 26.473}, "sites": [["Cr", "6c", 0, 0, 0.3796], ["Ru", "6c", 0, 0, 0.124], ["N", "3a", 0, 0, 0]], "relaxed_in": "r²SCAN", "starting_structure": "a calculated one, made by putting other elements into a structure from the Materials Project or the Crystallography Open Database and relaxing it with the learned potential PET-OMat"}, "values": {"log_moment_slope_with_log_volume": 4.06, "hydrostatic_bulk_modulus_GPa": 231}, "ground_state": {"method": "r²SCAN", "program": "dft", "energy_above_hull_meV_per_atom": 170, "magnetic_order": "antiferromagnetic"}, "notes_on_the_results": {"notes": ["With 2% less and more volume (steps of 0.02 in ln V), and the shape and atoms relaxed, in the same magnetic order, the pressure changes by +4.85 and −4.39 GPa, which is a bulk modulus of 231 GPa. Each 1% of volume changes a by 0.35% and c by 0.29%.", "The integral of the spin density's size, which is 0.86 μB per atom, changes by −8.32% when squeezed and by +7.90% when stretched, so d ln m/d ln V is 4.06.", "The remaining notes are on the crystal's structure and ground state.", "In its magnetic order, a distortion strains the crystal by up to 0.2% and shifts atoms by up to 0.02 Å, which is averaged out in the structure that is given."]}, "run_times": {"this_property": ["r²SCAN relaxation in a fixed cell, 7 runs (20 atoms, 405 k-points, spin-polarised): from 58 s (2 steps) to 94 s (4 steps) on 16 vCPUs (AMD EPYC), summing to 9.3 min."]}}